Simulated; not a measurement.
{"formula": "CsMn2V2O7Cl", "space_group": "Pma2", "property": "relaxed structure and formation energy", "method": {"name": "r²SCAN+U (U = 1.7 eV on Mn and 1 eV on V)", "program": "dft", "known_error": "On oxides and halides with a U in our tests, it missed measured formation enthalpies by 0.03 eV per atom and volumes by 1% on average. Its competing phases and elements may have used one too. Put on one zero, their energies agreed within 0.13 meV per atom in nine of ten, but about one magnetic run in fifty ended in another state."}, "notes": ["A learned potential took the relaxation's first steps, and DFT finished it. No distortion of lower symmetry was looked for, except any that an order of spins or orbitals brings, so the crystal may be unstable against one.", "The hull is built from a list of measured and predicted phases of these elements, in the same method. Most of those were relaxed by a learned potential and then loosely by DFT, which in a few left the potential's cell as it was.", "The energies of the metals with a U, and of O₂, F₂ and Cl₂, each have a shift that is fitted to measured formation enthalpies.", "A label such as Mn1 counts that element's sites, in the structure's order.", "The formation energy is relative to bcc Cs, Mn's fitted energy, V's fitted energy, O₂'s fitted energy and Cl₂'s fitted energy.", "Our list of phases has no other structure of this formula, so none was compared.", "Its gap is called direct or indirect in the zone of the magnetic cell, which is twice as large as the crystal's primitive cell and folds its bands.", "In our tests on oxides of divalent Mn or Ni, the gap in r²SCAN with a U was mostly too narrow, by up to 1.8 eV.", "r²SCAN+U can choose the wrong magnetic order, or give one to a crystal that really has none."], "values": {"formation_energy_eV_per_atom": -2.313, "energy_above_hull_meV_per_atom": 3, "band_gap_eV": 2.19, "gap_is_direct": false, "least_direct_gap_eV": 2.21, "density_g_per_cm3": 3.72, "volume_Å3_per_atom": 16.91, "magnetic_order": "antiferromagnetic", "kind_of_order_is_decided_in_this_method": true, "net_moment_μB_per_formula_unit": 0.0, "dimensions_of_bonding": 3, "is_polar": true, "nearest_neighbours_Å": {"V–O": 1.68, "Mn–O": 2.05, "Mn–Cl": 2.56, "Cs–O": 3.18}, "neighbours": {"Cs": "12 O at 3.18 to 3.94 Å and 2 Cl at 3.78 Å [1 more O at 4.18 Å]", "Mn1 and Mn2": "4 O at 2.05 to 2.16 Å and 2 Cl at 2.56 to 2.86 Å", "V": "4 O (2 at 1.68, 1 at 1.72 and 1 at 1.79 Å) [VO₄ tetrahedron]", "O1": "2 V at 1.79 Å (142° apart) and 2 Cs at 3.22 and 3.60 Å", "O2": "1 V at 1.72 Å, 2 Mn at 2.12 and 2.16 Å and 1 Cs at 3.61 Å", "O3": "1 V at 1.68 Å, 1 Mn at 2.05 Å (V–O–Mn 136°) and 2 Cs at 3.42 and 3.73 Å", "O4": "1 V at 1.68 Å, 1 Mn at 2.11 Å (V–O–Mn 127°) and 2 Cs at 3.18 and 3.94 Å", "Cl": "4 Mn (1 at 2.56, 1 at 2.75 and 2 at 2.86 Å) and 2 Cs at 3.78 Å"}, "shortest_distances_of_other_pairs_Å": {"Mn–V": 3.25, "V–V": 3.38, "Mn–Mn": 3.44}, "lowest_mixture_of_other_formulas": [{"formula": "Mn2V2O7", "space_group": "C2/m", "share_of_atoms": 0.846, "formation_energy_eV_per_atom": -2.33}, {"formula": "CsCl", "space_group": "Pm-3m", "share_of_atoms": 0.154, "formation_energy_eV_per_atom": -2.236, "structure_is_from": "the Materials Project"}], "energy_above_that_mixture_meV_per_atom": 3}, "structure": {"cell": {"a": 14.924, "b": 5.546, "c": 5.311}, "sites": [["Cs", "2c", 0.25, 0.0393, 0], ["Mn", "2a", 0, 0, 0.4132], ["Mn", "2b", 0, 0.5, 0.0308], ["V", "4d", 0.1366, 0.5178, 0.5061], ["O", "2c", 0.25, 0.4246, 0.4539], ["O", "4d", 0.0688, 0.3259, 0.3379], ["O", "4d", 0.1139, 0.5027, 0.815], ["O", "4d", 0.1203, 0.8006, 0.4036], ["Cl", "2a", 0, 0, 0.8958]], "relaxed_in": "r²SCAN+U (U = 1.7 eV on Mn and 1 eV on V)", "before_relaxation": {"source": "a calculated one from the Materials Project", "space_group": "Pma2", "cell": {"a": 15.193, "b": 5.652, "c": 5.41}, "sites": [["Cs", "2c", 0.25, 0.0362, 0], ["Mn", "2a", 0, 0, 0.412], ["Mn", "2b", 0, 0.5, 0.0313], ["V", "4d", 0.1363, 0.5171, 0.5044], ["O", "2c", 0.25, 0.4255, 0.4556], ["O", "4d", 0.0687, 0.3248, 0.3348], ["O", "4d", 0.1126, 0.5019, 0.8126], ["O", "4d", 0.1196, 0.7999, 0.4017], ["Cl", "2a", 0, 0, 0.8922]]}}, "notes_on_the_results": {"notes": ["Through its 4 O and 2 Cl, each Mn shares edges with 2 Mn, and corners with 4 Mn (Mn–Cl–Mn 105 to 180°) and 4 V. Through its 4 O, V shares corners with 4 Mn and 1 V (V–O–V 142°). That count leaves out Cs.", "Occupations of the d shells' natural orbitals, out of 1 for each spin, with U = 1.7 eV on Mn and 1 eV on V: Mn1, majority 1.00, 0.99 × 2, 0.98, 0.96 and minority 0.10, 0.08, 0.03 × 3; Mn2, majority 0.99 × 3, 0.98, 0.97 and minority 0.10, 0.06, 0.04 × 2, 0.03; V, 0.37, 0.36, 0.32, 0.30, 0.29 in both spins."]}, "run_times": {"relaxation_and_ground_state": ["The learned potential PET-OMat, first guess at the structure, which DFT may not use (26 atoms): 11 s on 4 vCPUs (AMD EPYC).", "r²SCAN+U single point, 7 runs (26 atoms, spin-polarised): from 32 s (24 k-points, light settings) to 41 s (30 k-points, light settings) on 4 vCPUs (AMD EPYC), summing to 4.3 min.", "r²SCAN+U single point, 26 runs (spin-polarised): from 13 s (26 atoms, 24 k-points, light settings) to 62 s (52 atoms, 48 k-points) on 16 vCPUs (AMD EPYC), summing to 11 min.", "r²SCAN+U relaxation (26 atoms, 18 k-points, spin-polarised, 6 steps): 31 s on 16 vCPUs (AMD EPYC).", "r²SCAN+U single point with band energies, 3 runs (52 atoms, 48 k-points, spin-polarised): from 82 s (bands at 10 k-points) to 2.3 min (bands at 29 k-points) on 16 vCPUs (AMD EPYC), summing to 5.6 min.", "Together these used 5.0 vCPU-hours."]}}